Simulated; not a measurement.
{"formula": "Mn4RhPd3", "space_group": "Pmmm", "property": "relaxed structure and formation energy", "method": {"name": "r²SCAN", "program": "dft", "known_error": "On magnetic metals in our tests, it missed measured formation enthalpies by 0.08 eV per atom and volumes by 2% on average. Its competing phases and elements may have used any of our builds. Put on one zero, their energies agreed within 0.13 meV per atom in nine of ten, but about one magnetic run in fifty ended in another state."}, "notes": ["A learned potential took the relaxation's first steps, and DFT finished it. No distortion of lower symmetry was looked for, except any that an order of spins or orbitals brings, so the crystal may be unstable against one.", "The hull is built from a list of measured and predicted phases of these elements, in the same method. Most of those were relaxed by a learned potential and then loosely by DFT, which in a few left the potential's cell as it was.", "In our tests the cohesive energies of 22 transition metals missed by 0.4 eV per atom on average, and a compound carries its elements' errors in proportion.", "The states at the Fermi level are averaged over about 0.1 eV.", "A label such as Mn1 counts that element's sites, in the structure's order.", "r²SCAN can give a metal moments that are too large, or that the real one lacks, and can choose the wrong order.", "r²SCAN's large moments on Mn made several metals' volumes over 5% too large in our tests."], "structure": {"cell": {"a": 2.849, "b": 3.571, "c": 11.421}, "sites": [["Mn", "2q", 0, 0, 0.119], ["Mn", "2q", 0, 0, 0.3731], ["Rh", "1f", 0.5, 0.5, 0], ["Pd", "1h", 0.5, 0.5, 0.5], ["Pd", "2t", 0.5, 0.5, 0.2494]], "relaxed_in": "r²SCAN", "before_relaxation": {"source": "a calculated one from the Alexandria database", "space_group": "P4/mmm", "cell": {"a": 3.178, "c": 11.766}, "sites": [["Mn", "2g", 0, 0, 0.1237], ["Mn", "2g", 0, 0, 0.3716], ["Rh", "1c", 0.5, 0.5, 0], ["Pd", "1d", 0.5, 0.5, 0.5], ["Pd", "2h", 0.5, 0.5, 0.249]]}}, "values": {"formation_energy_eV_per_atom": -0.52, "energy_above_hull_meV_per_atom": 6, "cohesive_energy_eV_per_atom": 4.35, "band_gap_eV": 0.0, "states_at_fermi_level_per_eV_per_atom": 0.37, "unenhanced_sommerfeld_coefficient_mJ_per_K2_per_mol_of_atoms": 0.87, "density_g_per_cm3": 9.17, "volume_Å3_per_atom": 14.53, "magnetic_order": "antiferromagnetic", "kind_of_order_is_decided_in_this_method": true, "net_moment_μB_per_formula_unit": 0.0, "dimensions_of_bonding": 3, "is_polar": false, "nearest_neighbours_Å": {"Mn–Rh": 2.66, "Mn–Pd": 2.69}, "neighbours": {"Mn1": "4 Rh at 2.66 Å, 4 Mn (1 at 2.72, 2 at 2.85 and 1 at 2.90 Å) and 4 Pd at 2.73 Å [cuboctahedron]", "Mn2": "8 Pd (4 at 2.69 and 4 at 2.71 Å) and 4 Mn (2 at 2.85 and 2 at 2.90 Å) [cuboctahedron]", "Rh": "8 Mn at 2.66 Å, 2 Pd at 2.85 Å and 2 Rh at 2.85 Å [cuboctahedron]", "Pd1": "8 Mn at 2.71 Å and 4 Pd (2 at 2.85 and 2 at 2.86 Å) [cuboctahedron]", "Pd2": "8 Mn (4 at 2.69 and 4 at 2.73 Å), 1 Rh at 2.85 Å and 3 Pd (2 at 2.85 and 1 at 2.86 Å) [cuboctahedron]"}, "lowest_mixture_of_other_formulas": [{"formula": "MnPd", "space_group": "P4/mmm", "share_of_atoms": 0.75, "formation_energy_eV_per_atom": -0.544, "structure_is_from": "the Materials Project"}, {"formula": "MnRh", "space_group": "Pm-3m", "share_of_atoms": 0.25, "formation_energy_eV_per_atom": -0.42, "structure_is_from": "the Materials Project"}], "energy_above_that_mixture_meV_per_atom": -6}, "notes_on_the_results": {"notes": ["The crystal's relaxation began in space group P4/mmm with 8 atoms in the primitive cell, and didn't keep that symmetry.", "The formation energy is relative to antiferromagnetic δ-Mn (lower in r²SCAN than its usual form), fcc Rh and fcc Pd (ferromagnetic in r²SCAN, unlike the real metal; the moments lower that metal by about 10 meV per Pd atom).", "The crystal lies 6 meV per atom above another structure of this formula, one from our own calculations in space group P4/mmm. That structure has a formation energy of −0.525 eV per atom and 14.5 Å³ per atom, and is listed with 8 atoms in its primitive cell. On its own mesh of k-points, that structure's gap is zero in r²SCAN."]}, "run_times": {"relaxation_and_ground_state": ["The learned potential PET-OMat, first guess at the structure, which DFT may not use (8 atoms): 8 s on 4 vCPUs (Intel Xeon).", "r²SCAN single point, 31 runs (spin-polarised): from 9 s (8 atoms, 72 k-points) to 30 s (16 atoms, 196 k-points, light settings) on 4 vCPUs (AMD EPYC), summing to 11 min.", "r²SCAN single point, 14 runs (16 atoms, spin-polarised): from 11 s (200 k-points, light settings) to 32 s (360 k-points) on 16 vCPUs, summing to 4.1 min.", "r²SCAN relaxation, 11 runs (spin-polarised): from 12 s (8 atoms, 324 k-points, 6 steps) to 1.7 min (16 atoms, 243 k-points, 12 steps) on 16 vCPUs, summing to 8.6 min.", "r²SCAN single point with band energies (16 atoms, 360 k-points, bands at 179 k-points, spin-polarised): 59 s on 16 vCPUs (Intel Xeon).", "Together these used 4.4 vCPU-hours."]}}